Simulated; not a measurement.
{"formula": "Rb2U3ZrO12", "space_group": "R-3m", "property": "electric field gradients and quadrupole couplings", "method": {"name": "r²SCAN", "program": "dft", "known_error": "In our tests on 74 crystals, 83 quadrupole couplings of various elements lay typically 10% from the measured ones, and within 25% four times in five, though small ones can be far off."}, "notes": ["The gradients are for atoms at rest. Vzz is the tensor's principal value of largest size. A coupling is the size of eQVzz/h, for the isotope's tabulated quadrupole moment Q (Stone, IAEA, INDC(NDS)-0833, 2021). A site's number counts its element's sites in the structure's order. The gradients are calculated with harder PAW data than usual, which can change the gradients at elements other than U by about a tenth.", "Spin–orbit coupling is left out, which can move the gradients at and beside U. In our tests it moved some heavy elements' by next to nothing, and Bi's in Bi₂Se₃ by over half.", "The remaining notes are on the crystal's structure and ground state.", "Where empty 5f levels set the gap, that in r²SCAN can be far narrower than a hybrid functional's, and we haven't tested it against measurement.", "With spin–orbit coupling a gap in r²SCAN is usually too narrow, so it needn't be nearer the real one than the gap without."], "caution": "Some of these results are doubtful; see the notes after them.", "values": {"sites": {"Rb": {"Vzz_1e21_V_per_m2": 0.143, "asymmetry": 0.0, "isotope": "87Rb", "quadrupole_coupling_size_MHz": 0.463, "highest_NQR_line_MHz": 0.231}, "U": {"Vzz_1e21_V_per_m2": 14.1, "asymmetry": 0.74, "Vzz_axis": "at 30° to its shortest bond (to O)"}, "Zr": {"Vzz_1e21_V_per_m2": 1.53, "asymmetry": 0.0, "isotope": "91Zr", "quadrupole_coupling_size_MHz": 6.49, "highest_NQR_line_MHz": 1.95}, "O1": {"Vzz_1e21_V_per_m2": 2.03, "asymmetry": 0.93, "isotope": "17O", "quadrupole_coupling_size_MHz": 1.26, "highest_NQR_line_MHz": 0.336}, "O2": {"Vzz_1e21_V_per_m2": 1.76, "asymmetry": 0.54, "isotope": "17O", "quadrupole_coupling_size_MHz": 1.09, "highest_NQR_line_MHz": 0.311}}}, "structure": {"cell": {"a": 7.91, "c": 18.551}, "sites": [["Rb", "6c", 0, 0, 0.3723], ["U", "9d", 0.5, 0, 0.5], ["Zr", "3a", 0, 0, 0], ["O", "18h", 0.1277, 0.8723, 0.1905], ["O", "18h", 0.1263, 0.8737, 0.9369]], "relaxed_in": "r²SCAN", "starting_structure": "a calculated one from the Alexandria database"}, "ground_state": {"method": "r²SCAN", "program": "dft", "energy_above_hull_meV_per_atom": 44, "magnetic_order": "none"}, "notes_on_the_results": {"notes": ["Where the asymmetry is near 1, Vzz's sign and axis say little."]}, "run_times": {"this_property": ["r²SCAN single point with electric field gradients (18 atoms, 5×5×5 k-mesh, 800 eV cutoff): 2.6 min on 4 vCPUs (Intel Xeon)."]}}